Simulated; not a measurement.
{"property": "binding energies and charge levels of a defect pair", "host": "θ-Al₂O₃", "formula": "Al2O3", "space_group": "C2/m", "defect": "Hf on a site of Al next to Si on a site of Al", "symbol": "Hf_Al–Si_Al", "method": "The defects' values and the gaps are calculated by DFT, and not measured. The main ones are the hybrid HSE06's, with PBE0's and r²SCAN's beside them where those were obtained. The program is the DFT code, a plane-wave PAW code, at 420 eV, with one mean-value k-point in each supercell. In every functional the cell is held at r²SCAN's lattice, and the host's sites and the distances between them are r²SCAN's. At each charge r²SCAN relaxed many starts in the small cell (sites, bonds made or broken, spins and random moves), and the best of those in the main cell. HSE06 then relaxed the best few at the charges that might be stable, with further starts where a carrier might settle on one atom. PBE0, whose gap is wider, relaxed HSE06's lowest states again. Charged cells have Kumagai and Oba's correction (Phys. Rev. B 89, 195205), by our own code, with the static permittivity. Band edges are the perfect crystal's in the same functional, a hybrid's from a coarse mesh plus r²SCAN's change to a fine one, and they aren't shifted to the measured gap. As a check of the size, r²SCAN's lowest structures were relaxed again in the large cell. There is no spin–orbit coupling, dispersion term or vibrational energy. Each run's spin is collinear and fixed. Open shells with no net spin were tried only on dangling bonds in a covalent crystal, or where some moments had turned over by themselves. Holes on separate anions were mostly tried only with parallel spins, so their net spin is undecided.", "known_error": "Against 60 measured levels of pairs, most of them in Si and none a deep one in an oxide, this method's HSE06 missed by 0.09 eV on average and by at most 0.42, so close levels or spins may be in the wrong order, and 14 of the 60 came out metastable or at or beyond a band's edge. Against 18 measured binding energies HSE06 missed by 0.21 eV on average and by at most 0.74, nearly always binding too strongly. Other functionals' values weren't checked against measurements. Levels in wide-gap oxides and nitrides are probably less sure, since they move with the share of exact exchange. The large cell moved about 95% of r²SCAN's levels and bindings by 0.09 eV or less, though it tends to move a layered host's further. Searching 61 defects again, with three times the random moves, found a lower state in HSE06 for 5 of them, by 0.2 to 0.5 eV, and at 7 of 183 stable charges.", "definitions": "The two parts are nearest neighbours of their kinds of site, and an interstitial lies beside its partner or on an atom beside it. A binding energy is the separate parts' energy less the pair's, so it's positive where they attract. At a fixed charge the parts share it in the cheapest way that their counted states allow, which may leave a hole (h⁺) or an electron (e⁻) to the crystal. At a given Fermi level each has its own stable charge, and electrons come and go at that level. A neutral defect is the lowest of its neutral state and its charged ones with their carriers given to the crystal, at the band's edge or self-trapped. Each charge has the lowest sites, shape and spin that were found for it, so a level may join states on unlike sites. Levels are thermodynamic. Stable charges, structures and unlabelled values are HSE06's. A level at or just beyond an edge is of a localised state, and may lie inside the real gap, above all where HSE06's is too narrow. Another functional's values are for the same charges, from its own valence band, and may lie outside its own gap. They're left out where no such state was obtained in it, or its lowest isn't counted. A state isn't counted if a carrier has over 30% of its weight spread on the far half of the atoms, so shallow, hydrogen-like levels are missing, and such a donor or acceptor shows as charged across the gap. Nor is one in which the host breaks down at an extreme charge, by joining its anions with more holes than the parts bring or by further atoms leaving their sites, though most that have a milder charge's shape do count, as do most pairs with v_O at +2. Such states weren't searched in full. A state's energy is its cell's less the perfect cell's, with its electrons exchanged at the valence band's top and no reservoir for its atoms. Its nearest atoms are in Å from its middle. An atom's moment is the spin in its share of the cell, which can be a neighbour's dangling bond's. A small v is a vacancy.", "notes_with_values_in_HSE06_unless_they_name_another_method": [], "band_gap_eV": {"HSE06": 6.57, "PBE0": 7.32, "r2SCAN": 5.55}, "binding_energies": {"at_fixed_charge": [{"reaction": "Hf_Al(+1) + Si_Al(+1) → Hf_Al–Si_Al(+2)", "binding_eV": {"HSE06": -0.42, "PBE0": -0.42, "r2SCAN": -0.42, "r2SCAN_in_the_large_cell": -0.39}}, {"reaction": "Hf_Al(-1) + Si_Al(+1) → Hf_Al–Si_Al(0)", "binding_eV": {"HSE06": 1.32, "PBE0": 1.32, "r2SCAN": 1.29, "r2SCAN_in_the_large_cell": 1.31}}, {"reaction": "Hf_Al(-1) + Si_Al(0) → Hf_Al–Si_Al(-1)", "binding_eV": {"HSE06": 1.49, "PBE0": 1.5, "r2SCAN": 1.45, "r2SCAN_in_the_large_cell": 1.45}}, {"reaction": "Hf_Al(-1) + Si_Al(-1) → Hf_Al–Si_Al(-2)", "binding_eV": {"HSE06": 1.33, "PBE0": 1.34, "r2SCAN": 1.32, "r2SCAN_in_the_large_cell": 1.31}}], "by_fermi_level_in_HSE06": [{"fermi_level": "the valence band's top", "reaction": "Hf_Al(+1) + Si_Al(+1) → Hf_Al–Si_Al(+2)", "binding_eV": {"HSE06": -0.42}}, {"fermi_level": "mid-gap", "reaction": "Hf_Al(+1) + Si_Al(+1) → Hf_Al–Si_Al(+2)", "binding_eV": {"HSE06": -0.42}}, {"fermi_level": "the conduction band's bottom", "reaction": "Hf_Al(-1) + Si_Al(-1) → Hf_Al–Si_Al(-2)", "binding_eV": {"HSE06": 1.33}}], "between_neutral_defects_in_HSE06": {"binding_eV": {"HSE06": 1.75}, "with_their_carriers_in_the_crystal": []}, "further_apart_in_r2SCAN": {"charge": 2, "about": "Some pairings beyond nearest neighbours, on the nearest pair's kinds of site, each relaxed once at its spin, with no search. A negative energy means that it's bound more strongly.", "pairings": [{"sites_apart_Å": 4.31, "energy_above_the_nearest_pair_eV": {"r2SCAN": -0.07}}]}}, "stable_charges_in_HSE06": [2, 0, -1, -2], "charge_transition_levels": [{"transition": "(+2/0)", "above_valence_band_eV": {"HSE06": 4.87, "PBE0": 5.26, "r2SCAN": 4.04, "r2SCAN_in_the_large_cell": 4.05}, "below_conduction_band_in_HSE06_eV": 1.7}, {"transition": "(0/-1)", "above_valence_band_eV": {"HSE06": 6.07, "PBE0": 6.47, "r2SCAN": 5.19, "r2SCAN_in_the_large_cell": 5.2}, "below_conduction_band_in_HSE06_eV": 0.5}, {"transition": "(-1/-2)", "above_valence_band_eV": {"HSE06": 6.29, "PBE0": 6.68, "r2SCAN": 5.53, "r2SCAN_in_the_large_cell": 5.52}, "below_conduction_band_in_HSE06_eV": 0.28}], "levels_of_metastable_charges_between": [{"transition": "(+2/+1)", "above_valence_band_eV": {"HSE06": 5.26, "r2SCAN": 4.37}, "below_conduction_band_in_HSE06_eV": 1.31}, {"transition": "(+1/0)", "above_valence_band_eV": {"HSE06": 4.47, "r2SCAN": 3.72}, "below_conduction_band_in_HSE06_eV": 2.1}], "parts_alone": {"Hf_Al": {"stable_charges_in_HSE06": [1, 0, -1], "charge_transition_levels": [{"transition": "(+1/0)", "above_valence_band_eV": {"HSE06": 5.65, "PBE0": 6.05, "r2SCAN": 4.76, "r2SCAN_in_the_large_cell": 4.77}, "below_conduction_band_in_HSE06_eV": 0.91}, {"transition": "(0/-1)", "above_valence_band_eV": {"HSE06": 5.82, "PBE0": 6.21, "r2SCAN": 5.04, "r2SCAN_in_the_large_cell": 5.04}, "below_conduction_band_in_HSE06_eV": 0.75}]}, "Si_Al": {"stable_charges_in_HSE06": [1, -1], "charge_transition_levels": [{"transition": "(+1/-1)", "above_valence_band_eV": {"HSE06": 6.18, "PBE0": 6.58, "r2SCAN": 5.37, "r2SCAN_in_the_large_cell": 5.36}, "below_conduction_band_in_HSE06_eV": 0.38}], "levels_of_metastable_charges_between": [{"transition": "(+1/0)", "above_valence_band_eV": {"HSE06": 6.24, "PBE0": 6.64, "r2SCAN": 5.34, "r2SCAN_in_the_large_cell": 5.34}, "below_conduction_band_in_HSE06_eV": 0.33}, {"transition": "(0/-1)", "above_valence_band_eV": {"HSE06": 6.13, "PBE0": 6.52, "r2SCAN": 5.4, "r2SCAN_in_the_large_cell": 5.38}, "below_conduction_band_in_HSE06_eV": 0.44}]}}, "states": [{"method": "HSE06", "charge": 2, "stable_for_fermi_levels_eV": [0.0, 4.87], "net_spin_μB": 0, "structure": "One Hf lies on a 6-fold site of Al, with 6 O at 1.99 to 2.14 Å. One Si lies on a 4-fold site of Al, with 4 O at 1.63 to 1.66 Å. Those two atoms are 3.31 Å apart.", "energy_eV": {"HSE06": -15287.636}, "of_which_Kumagai_Oba_correction_eV": 1.2, "nearest_atoms": ["Hf 1.63 0.00 -0.27", "Si -1.63 0.00 0.27", "O -2.46 1.38 -0.01", "O -2.46 -1.38 -0.01", "O -1.17 0.00 1.84", "O -0.42 0.00 -0.87", "O 3.60 0.00 0.02", "O 1.23 1.61 0.85", "O 1.24 -1.61 0.85", "O 1.69 1.50 -1.78", "O 1.70 -1.51 -1.78"], "next_state_found": {"method": "HSE06", "higher_by_eV": {"HSE06": 0.13}, "net_spin_μB": 0, "structure": "One Hf lies on a 6-fold site of Al, with 6 O at 1.99 to 2.14 Å. One Si lies on a 4-fold site of Al, with 4 O at 1.63 to 1.65 Å. Those two atoms are 3.30 Å apart."}}, {"method": "HSE06", "charge": 1, "stable_for_fermi_levels_eV": null, "net_spin_μB": 1, "structure": "One Hf lies on a 6-fold site of Al, with 6 O at 2.03 to 2.25 Å. One Si lies on a 4-fold site of Al, with 4 O at 1.63 to 1.66 Å. Those two atoms are 3.23 Å apart. Its largest moments, in μB, are 0.41 on Hf.", "energy_eV": {"HSE06": -15282.378}, "of_which_Kumagai_Oba_correction_eV": 0.411}, {"method": "HSE06", "charge": 0, "stable_for_fermi_levels_eV": [4.87, 6.07], "net_spin_μB": 0, "structure": "One Si lies on a 4-fold site of Al, with 4 O at 1.68 to 2.16 Å. One Hf lies 0.38 Å from a 6-fold site of Al, with 6 O at 2.02 to 2.24 Å. Those two atoms are 2.67 Å apart.", "energy_eV": {"HSE06": -15277.905}, "of_which_Kumagai_Oba_correction_eV": 0, "nearest_atoms": ["Si -1.29 0.00 0.35", "Hf 1.29 0.00 -0.35", "O -1.39 0.00 2.03", "O -2.30 -1.33 -0.10", "O -2.30 1.33 -0.10", "O 1.37 -1.69 0.76", "O 1.37 1.69 0.75", "O -0.32 0.00 -1.58", "O 3.49 0.00 -0.10", "O 1.76 -1.55 -1.89", "O 1.76 1.55 -1.90"], "next_state_found": {"method": "HSE06", "higher_by_eV": {"HSE06": 0.2}, "net_spin_μB": 0, "structure": "One Si lies on a 4-fold site of Al, with 4 O at 1.74 to 1.77 Å. One Hf lies 0.36 Å from a 6-fold site of Al, with 6 O at 2.02 to 2.31 Å. Those two atoms are 2.69 Å apart."}}, {"method": "HSE06", "charge": -1, "stable_for_fermi_levels_eV": [6.07, 6.29], "net_spin_μB": 1, "structure": "One Hf lies 0.46 Å from a 6-fold site of Al, with 6 O at 2.04 to 2.35 Å and 1 Si at 2.63 Å. One Si lies on a 4-fold site of Al, with 4 O at 1.68 to 2.12 Å. Those two atoms are 2.63 Å apart. Its largest moments, in μB, are 0.29 on Hf.", "energy_eV": {"HSE06": -15271.833}, "of_which_Kumagai_Oba_correction_eV": -0.019, "nearest_atoms": ["Hf 1.29 0.00 -0.29", "Si -1.29 0.00 0.29", "O -1.49 0.00 1.95", "O -2.29 1.34 -0.17", "O -2.29 -1.33 -0.17", "O 1.36 1.82 0.63", "O 1.36 -1.82 0.64", "O -0.32 0.00 -1.60", "O 3.52 0.00 -0.12", "O 1.78 -1.56 -1.96", "O 1.78 1.57 -1.96"], "next_state_found": {"method": "HSE06", "higher_by_eV": {"HSE06": 0.37}, "net_spin_μB": 1, "structure": "One Si lies 0.32 Å from a 4-fold site of Al, with 4 O at 1.78 to 1.86 Å. One Hf lies 0.38 Å from a 6-fold site of Al, with 6 O at 2.04 to 2.40 Å and 1 Si at 2.53 Å. Those two atoms are 2.53 Å apart. Its largest moments, in μB, are 0.33 on Hf and 0.20 on Si."}}, {"method": "HSE06", "charge": -2, "stable_for_fermi_levels_eV": [6.29, 6.57], "net_spin_μB": 0, "structure": "One Hf lies 0.52 Å from a 6-fold site of Al, with 6 O at 2.05 to 2.42 Å and 1 Si at 2.61 Å. One Si lies on a 4-fold site of Al, with 4 O at 1.69 to 2.10 Å. Those two atoms are 2.61 Å apart.", "energy_eV": {"HSE06": -15265.546}, "of_which_Kumagai_Oba_correction_eV": 0.339, "nearest_atoms": ["Hf 1.28 0.00 -0.24", "Si -1.28 0.00 0.24", "O -1.55 0.00 1.91", "O -2.28 1.34 -0.22", "O -2.29 -1.34 -0.22", "O 1.31 1.89 0.56", "O 1.32 -1.88 0.57", "O -0.33 0.00 -1.63", "O 3.53 0.00 -0.14", "O 1.79 -1.58 -2.00", "O 1.79 1.58 -2.01"], "next_state_found": {"method": "HSE06", "higher_by_eV": {"HSE06": 0.51}, "net_spin_μB": 2, "structure": "One Si lies on a 4-fold site of Al, with 4 O at 1.70 to 2.14 Å. One Hf lies 0.57 Å from a 6-fold site of Al, with 6 O at 2.06 to 2.40 Å and 1 Si at 2.51 Å. Those two atoms are 2.51 Å apart. Its largest moments, in μB, are 0.47 on Hf, 0.29 on Si, 0.13 on O and 0.13 on O."}}, {"method": "HSE06", "charge": -3, "stable_for_fermi_levels_eV": null, "net_spin_μB": 1, "structure": "One Hf lies 0.62 Å from a 6-fold site of Al, with 6 O at 2.07 to 2.49 Å and 1 Si at 2.51 Å. One Si lies on a 4-fold site of Al, with 4 O at 1.71 to 2.14 Å. Those two atoms are 2.51 Å apart. Its largest moments, in μB, are 0.28 on Si and 0.15 on Hf.", "energy_eV": {"HSE06": -15258.286}, "of_which_Kumagai_Oba_correction_eV": 1.088}], "search": {"charges_tried": [-4, -3, -2, -1, 0, 1, 2], "r2SCAN_relaxations_in_the_small_cell": 402, "r2SCAN_relaxations_in_the_main_cell": 36, "HSE06_relaxations": 14}, "host_crystal": {"lattice": "relaxed in r²SCAN", "primitive_cell_Å": ["0.0000 2.9092 0.0000", "-1.3529 0.0000 5.4543", "5.9033 -1.4546 -0.0127"], "atoms_Å": ["Al 0.6674 0.0000 1.6106", "Al 3.8830 1.4546 3.8310", "Al 3.7904 0.0000 0.9883", "Al 0.7599 1.4546 4.4533", "O 1.0732 0.0000 3.3170", "O 3.4771 1.4546 2.1246", "O 1.9574 0.0000 0.3608", "O 2.5929 1.4546 5.0808", "O 4.8216 0.0000 4.1177", "O -0.2713 1.4546 1.3239"], "static_permittivity_in_r2SCAN_xx_yy_zz": [8.1, 8.5, 8.4], "supercells": {"small": {"atoms": 100, "nearest_image_Å": 10.2}, "main": {"atoms": 190, "nearest_image_Å": 12.9, "matrix": [[4, -1, 0], [1, -1, -2], [3, 2, 1]], "k_point": [0.188, 0.353, 0.25]}, "large": {"atoms": 380, "nearest_image_Å": 16.2}}}, "run_times": ["search of many r²SCAN relaxations, four at a time, in the small cell, 11 runs (100 atoms): 676 to 1,299 s each on 16 vCPUs (AMD EPYC).", "r²SCAN relaxation, in the main cell, 38 runs: 33 to 185 s each on 8 vCPUs (AMD EPYC).", "HSE06 band edges, in the primitive cell (10 atoms): 11 s on 32 vCPUs (AMD EPYC).", "r²SCAN band edges, in the primitive cell, 2 runs (10 atoms): 6 to 38 s each on 32 vCPUs (AMD EPYC).", "HSE06 relaxation, in the main cell, 15 runs: 5 to 11 s each on one H100.", "r²SCAN relaxation, in the large cell, 5 runs: 4 to 8 s each on one H100.", "PBE0 relaxation, in the main cell, 5 runs: 5 to 8 s each on one H100.", "PBE0 band edges, in the primitive cell (10 atoms): 12 s on 32 vCPUs (AMD EPYC)."]}